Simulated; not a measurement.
{"formula": "Zr3Sn2S8", "space_group": "C2/m", "property": "Seebeck coefficient against doping and temperature", "of": {"carriers": "electrons"}, "method": {"name": "Boltzmann equation at a constant relaxation time, on HSE06's bands with spin–orbit coupling, as our own script fitted them to its levels and r²SCAN's", "program": "The DFT code and BoltzTraP2 26.3.1", "known_error": "In our tests on 16 doped crystals with gaps under 1 eV in r²SCAN, it missed 66 measured coefficients by 20 μV/K in the median, and nine in ten by under 70."}, "notes": ["BoltzTraP2 interpolated the bands from 364 k-points that symmetry leaves distinct, and misses further points near the edges by about 4 meV.", "Each mass is that of one parabolic band with as many electrons and the same conductivity or Seebeck coefficient. Those are of the electrons alone, and count the undoped crystal's own among them.", "The values without an axis are for grains of all orientations side by side. In so low a symmetry the axes are the conductivity's principal ones, which are found anew at each doping and temperature.", "While one sign of carrier conducts, the coefficient depends on how the relaxation time changes with energy, and not on its length. The second set of values has scattering in proportion to the density of states, which in doped crystals missed measurements by more, nearly always falling short, and sometimes had the wrong sign.", "Doping only moves the Fermi level in the static crystal's bands, which is crude at 10²¹ per cm³. Phonon drag and polarons are left out, and whether the crystal can be so doped or so heated isn't calculated."], "caution": "Some of these results are doubtful; see the notes after them.", "structure": {"cell": {"a": 13.908, "b": 7.414, "c": 6.462, "beta": 107.97}, "sites": [["Zr", "2a", 0, 0, 0], ["Zr", "4h", 0, 0.2597, 0.5], ["Sn", "4i", 0.272, 0, 0.8459], ["S", "4i", 0.1067, 0, 0.4004], ["S", "4i", 0.3849, 0, 0.5569], ["S", "8j", 0.1118, 0.2363, 0.8998]], "relaxed_in": "r²SCAN+rVV10", "starting_structure": "a calculated one from the Alexandria database"}, "values": {"net_doping_per_cm3": [1e+18, 1e+19, 1e+20, 1e+21], "seebeck_coefficient_microvolt_per_K": {"300 K": [-443, -252, -109, -46], "600 K": [-577, -381, -207, -87], "900 K": [-577, -460, -272, -118]}, "seebeck_coefficient_with_scattering_by_density_of_states_microvolt_per_K": {"300 K": [-373, -183, -29, -27], "600 K": [-476, -280, -102, -32], "900 K": [-492, -351, -165, -46]}, "seebeck_coefficient_by_axis_microvolt_per_K": {"best conducting": {"300 K": [-437, -246, -99, -49], "600 K": [-558, -363, -214, -89], "900 K": [-644, -465, -276, -117]}, "second": {"300 K": [-449, -258, -115, -35], "600 K": [-584, -389, -187, -70], "900 K": [-561, -437, -250, -103]}, "third": {"300 K": [-445, -257, -151, -66], "600 K": [-644, -449, -278, -118], "900 K": [-393, -525, -337, -153]}}, "conductivity_over_relaxation_time_1e18_per_ohm_m_s": {"300 K": [0.055, 0.54, 4.4, 23], "600 K": [0.039, 0.39, 3.4, 22], "900 K": [0.033, 0.3, 2.8, 21]}, "conductivity_over_relaxation_time_by_axis_1e18_per_ohm_m_s": {"best conducting": {"300 K": [0.085, 0.83, 6.4, 34], "600 K": [0.055, 0.54, 4.8, 33], "900 K": [0.044, 0.42, 4.0, 30]}, "second": {"300 K": [0.071, 0.7, 6.0, 26], "600 K": [0.054, 0.53, 4.6, 24], "900 K": [0.041, 0.38, 3.4, 22]}, "third": {"300 K": [0.0095, 0.092, 0.78, 10], "600 K": [0.009, 0.09, 0.9, 10], "900 K": [0.012, 0.096, 0.97, 10]}}, "undoped_seebeck_coefficient_microvolt_per_K": {"600 K": 83, "900 K": 104}, "undoped_seebeck_coefficient_with_scattering_by_density_of_states_microvolt_per_K": {"600 K": -117, "900 K": 24}, "undoped_seebeck_coefficient_by_axis_microvolt_per_K": {"best conducting": {"600 K": 37, "900 K": 150}, "second": {"600 K": 748, "900 K": 487}, "third": {"600 K": -662, "900 K": -474}}, "undoped_conductivity_over_relaxation_time_1e18_per_ohm_m_s": {"600 K": 0.00027, "900 K": 0.014}, "undoped_conductivity_over_relaxation_time_by_axis_1e18_per_ohm_m_s": {"best conducting": {"600 K": 0.00034, "900 K": 0.017}, "second": {"600 K": 0.00026, "900 K": 0.014}, "third": {"600 K": 0.00021, "900 K": 0.011}}, "undoped_carriers_of_each_sign_per_cm3": {"600 K": 3200000000000000.0, "900 K": 2.1e+17}, "fermi_level_above_the_conduction_band_bottom_eV": {"300 K": [-0.07, 0.0, 0.09, 0.26], "600 K": [-0.21, -0.09, 0.05, 0.25], "900 K": [-0.38, -0.21, -0.02, 0.22]}, "conductivity_mass_in_electron_masses": {"300 K": [0.51, 0.52, 0.64, 1.2], "600 K": [0.72, 0.73, 0.82, 1.3], "900 K": [0.94, 0.95, 1.0, 1.4]}, "seebeck_mass_in_electron_masses": {"300 K": [0.67, 0.69, 0.86, 1.6], "600 K": [0.95, 0.97, 1.1, 1.5], "900 K": [1.2, 1.2, 1.3, 1.5]}, "highest_power_factor_over_relaxation_time_1e10_W_per_m_K2_s": {"300 K": 6.6, "600 K": 19, "900 K": 31}, "doping_at_that_power_factor_per_cm3": {"300 K": 4e+20, "600 K": 5e+20, "900 K": 6e+20}, "seebeck_coefficient_at_that_power_factor_microvolt_per_K": {"300 K": -73, "600 K": -122, "900 K": -148}, "with_a_coefficient_of_at_least_100_microvolt_per_K": {"highest_power_factor_over_relaxation_time_1e10_W_per_m_K2_s": {"300 K": 5.4}, "doping_at_that_power_factor_per_cm3": {"300 K": 1e+20}, "seebeck_coefficient_at_that_power_factor_microvolt_per_K": {"300 K": -100}}, "gap_of_these_bands_eV": 1.03}, "ground_state": {"method": "r²SCAN+rVV10", "program": "dft", "energy_above_hull_meV_per_atom": 64, "magnetic_order": "none"}, "notes_on_the_results": {"notes": ["The bands are r²SCAN's, corrected by a fit to HSE06's own levels at 37 k-points. Near the edges the fit misses a point that is left out of it by about 4 meV, on average.", "The bands have a gap of 1.03 eV, against a gap of 0.66 eV in r²SCAN with spin–orbit coupling.", "Within 0.3 eV of their bottom, the conduction bands have minima at Γ (one valley).", "The undoped crystal's own electrons and holes change the coefficient by 10 μV/K or more up to 10¹⁸ per cm³ at 900 K, and the second set's often at heavier doping and lower temperature too. Those values hang on the gap, and on giving electrons and holes the same relaxation time.", "The undoped values hang on the gap, and the coefficient above all on the assumption that electrons and holes have the same relaxation time. At 600 K the two sets disagree even in its sign, so the bands alone don't settle it. At 600 K they hold only for a perfect crystal, since a real one's defects can outnumber so few carriers. At 300 K the gap is too wide for the sums to give them.", "The highest power factor is sought among the dopings of 10¹⁷ to 10²¹ per cm³ that give the coefficient the carriers' own sign, and leave the Fermi level within 0.5 eV of the gap. At 300 K its coefficient is under 100 μV/K in size, so the carriers' own conduction of heat would leave a poor thermoelectric.", "The remaining notes are on the crystal's structure and ground state.", "At its size, the gap in r²SCAN+rVV10 is typically 20 to 40% too narrow, by our tests, and can be under half the real one."]}, "run_times": {"this_property": ["r²SCAN single point, 2 runs (13 atoms): 7 s (32 k-points) and 13 s (135 k-points) on 4 vCPUs (AMD EPYC).", "r²SCAN single point with band energies, 2 runs (13 atoms, 75 k-points): 9 s (bands at 34 k-points) and 13 s (bands at 115 k-points) on 16 vCPUs (AMD EPYC).", "r²SCAN single point with band energies, 2 runs (13 atoms, 75 k-points, bands at 15 k-points): 12 to 14 s each on 4 vCPUs (AMD EPYC).", "r²SCAN+SOC single point with band energies, 7 runs (13 atoms, 72 k-points): from 12 s (bands at 10 k-points) to 73 s (bands at 111 k-points) on 16 vCPUs, summing to 3.5 min.", "Gaussian-process model of a hybrid's correction to the bands, 3 runs: 1 to 2 s each on 4 vCPUs (Intel Xeon), summing to 4 s.", "HSE06+SOC single point with band energies, 2 runs (13 atoms, 16 k-points, light settings): 85 s (bands at 18 k-points) and 2.1 min (bands at 12 k-points) on 16 vCPUs.", "BoltzTraP2, band interpolation and Boltzmann transport (13 atoms, 8 bands, 364 irreducible k-points): 4 s on 4 vCPUs (Intel Xeon).", "BoltzTraP2, band interpolation and search for valleys (13 atoms, 8 bands, 364 irreducible k-points): 3 s on 4 vCPUs (Intel Xeon).", "Together these used 2.0 vCPU-hours."]}}